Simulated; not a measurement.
{"formula": "Zn3MnCr8Te16", "space_group": "R3m", "property": "electric field gradients and quadrupole couplings", "method": {"name": "r²SCAN+rVV10", "program": "dft", "known_error": "In our tests on 74 crystals, none a known magnet or with a U, 83 quadrupole couplings lay typically 10% from the measured ones, but small ones can be far off, and in four salts with nearly degenerate d orbitals Fe's Mössbauer splittings were mostly 1.6 to 3 times too large."}, "notes": ["The gradients are for atoms at rest. Vzz is the tensor's principal value of largest size. A coupling is the size of eQVzz/h, for the isotope's tabulated quadrupole moment Q (Stone, IAEA, INDC(NDS)-0833, 2021). A site's number counts its element's sites in the structure's order.", "Spin–orbit coupling is left out, which can move the gradients at and beside Te. In our tests it moved some heavy elements' by next to nothing, and Bi's in Bi₂Se₃ by over half.", "The gradients are those of the magnetic state, whose order, uneven filling of the orbitals or slight distortion can give a site a gradient or an asymmetry that the structure's symmetry forbids. Where it makes a site's atoms differ, the largest is given. An NQR line leaves out the hyperfine field of that order, which would split it.", "The remaining notes are on the crystal's structure and ground state.", "r²SCAN+rVV10 can give a metal moments that are too large, or that the real one lacks, and can choose the wrong order."], "caution": "Some of these results are doubtful; see the notes after them.", "values": {"sites": {"Zn1": {"Vzz_1e21_V_per_m2": 0.01}, "Zn2": {"Vzz_1e21_V_per_m2": 0.06, "asymmetry": 0.0, "isotope": "67Zn", "quadrupole_coupling_size_MHz": 0.172, "highest_NQR_line_MHz": 0.052}, "Zn3": {"Vzz_1e21_V_per_m2": 0.01}, "Mn": {"Vzz_1e21_V_per_m2": -0.12, "asymmetry": 0.0, "Vzz_axis": "along c (towards a neighbouring Te)", "isotope": "55Mn", "quadrupole_coupling_size_MHz": 0.992, "highest_NQR_line_MHz": 0.298}, "Cr1": {"Vzz_1e21_V_per_m2": -1.11, "asymmetry": 0.0, "isotope": "53Cr", "quadrupole_coupling_size_MHz": 4.02, "highest_NQR_line_MHz": 2.01}, "Cr2": {"Vzz_1e21_V_per_m2": -1.08, "asymmetry": 0.0, "isotope": "53Cr", "quadrupole_coupling_size_MHz": 3.92, "highest_NQR_line_MHz": 1.96}, "Cr3": {"Vzz_1e21_V_per_m2": -1.1, "asymmetry": 0.17, "isotope": "53Cr", "quadrupole_coupling_size_MHz": 3.99, "highest_NQR_line_MHz": 2.01}, "Cr4": {"Vzz_1e21_V_per_m2": -1.1, "asymmetry": 0.18, "isotope": "53Cr", "quadrupole_coupling_size_MHz": 3.99, "highest_NQR_line_MHz": 2.01}, "Te1": {"Vzz_1e21_V_per_m2": 11.0, "asymmetry": 0.0}, "Te2": {"Vzz_1e21_V_per_m2": 11.3, "asymmetry": 0.0}, "Te3": {"Vzz_1e21_V_per_m2": 2.64, "asymmetry": 0.0}, "Te4": {"Vzz_1e21_V_per_m2": 11.4, "asymmetry": 0.0}, "Te5": {"Vzz_1e21_V_per_m2": 2.47, "asymmetry": 0.01}, "Te6": {"Vzz_1e21_V_per_m2": 11.4, "asymmetry": 0.0}, "Te7": {"Vzz_1e21_V_per_m2": 11.4, "asymmetry": 0.01}, "Te8": {"Vzz_1e21_V_per_m2": 11.4, "asymmetry": 0.01}}}, "structure": {"cell": {"a": 8.042, "c": 39.405}, "sites": [["Zn", "3a", 0, 0, 0], ["Zn", "3a", 0, 0, 0.1249], ["Zn", "3a", 0, 0, 0.5001], ["Mn", "3a", 0, 0, 0.6252], ["Cr", "3a", 0, 0, 0.3126], ["Cr", "3a", 0, 0, 0.8125], ["Cr", "9b", 0.1663, 0.8337, 0.3963], ["Cr", "9b", 0.1668, 0.8332, 0.8954], ["Te", "3a", 0, 0, 0.1919], ["Te", "3a", 0, 0, 0.4332], ["Te", "3a", 0, 0, 0.6929], ["Te", "3a", 0, 0, 0.9327], ["Te", "9b", 0.1532, 0.8468, 0.269], ["Te", "9b", 0.1544, 0.8456, 0.7695], ["Te", "9b", 0.1789, 0.8211, 0.0226], ["Te", "9b", 0.1789, 0.8211, 0.5222]], "relaxed_in": "r²SCAN+rVV10", "starting_structure": "a guess, made by putting other elements into another crystal's structure, and relaxing or resizing it with learned potentials"}, "ground_state": {"method": "r²SCAN+rVV10", "program": "dft", "energy_above_hull_meV_per_atom": 0, "magnetic_order": "ferromagnetic", "kind_of_order_is_decided_in_this_method": false}, "notes_on_the_results": {"notes": ["By Löwdin's projections, Mn's d orbitals hold 5.39 electrons, and dxy + dx²−y² − (dxz + dyz)/2 − dz² is 0.00, with z along the axis of Vzz. These counts move charge from anions to cations, so they compare only between sites with like neighbours, and to about 0.03 electron. A positive imbalance makes Vzz more positive, but uneven p orbitals, which aren't counted, often outweigh it.", "At Zn1, Zn2, Zn3, Cr1, Cr2, Cr3, Cr4, Te1, Te2, Te3, Te4, Te5, Te6, Te7 and Te8, a coarser mesh of k-points may change the gradient by up to a quarter, or by 0.04 × 10²¹ V/m² where it is small.", "At Zn1 the asymmetry comes out as 0.00, and 67Zn's coupling and highest NQR line as 0.034 and 0.01 MHz. Only Vzz is given as a value, and it shows only that the gradient is near zero, since in a metal so small a one may be mostly the k-mesh's noise.", "At Zn3 the asymmetry comes out as 0.00, and 67Zn's coupling and highest NQR line as 0.015 and 0.005 MHz. Only Vzz is given as a value, and it shows only that the gradient is near zero, since in a metal so small a one may be mostly the k-mesh's noise.", "The remaining notes are on the crystal's structure and ground state.", "The magnetic order is undecided, since the lowest states are too close to rank with confidence.", "The gap depends on the order: in r²SCAN+rVV10 and on the same k-points, another state, with opposed spins and no net moment, has a gap of 0.33 eV.", "The Mn ions lie on a symmetry axis and, by a rough count from the net moment, may have their d level partly filled, and no run started from a Jahn–Teller distortion that alternates from ion to ion. So r²SCAN+rVV10 could have missed a gap that needs such a distortion, or an order of the orbitals or charges.", "The ground state's bands, in r²SCAN+rVV10, touch or overlap only slightly, and that functional can close a real gap.", "Spin–orbit coupling takes the ground state's density of states at the Fermi level from 0.03 to 0.12 per eV per atom."]}, "run_times": {"this_property": ["r²SCAN+rVV10 single point with electric field gradients, 2 runs (28 atoms, spin-polarised): 2.5 min (108 k-points) and 4.5 min (196 k-points) on 16 vCPUs (AMD EPYC).", "r²SCAN+rVV10 single point (28 atoms, 196 k-points, spin-polarised): 5.3 min on 16 vCPUs (AMD EPYC).", "Together these used 3.3 vCPU-hours."]}}